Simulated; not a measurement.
{"formula": "Mg2VN3", "space_group": "Cmc2_1", "property": "self-trapping of a carrier as a small polaron", "of": {"carrier": "hole"}, "method": {"name": "r²SCAN supercell at one k-point, searched from several distortions in PBEsol, with the carrier's self-interaction avoided by taking its energy from an orbital of the distorted, neutral cell and its forces from a run with a twentieth of it", "program": "VASP 6.6.1, with our DFT code for the permittivities", "known_error": "In 34 cases in oxides and halides, of which only three were free holes, it agreed with measurement on whether a carrier traps itself."}, "notes": ["A starting distortion around a single atom was calculated for N, and for no other element.", "The remaining notes are on the crystal's structure and ground state.", "The gap in r²SCAN is typically 20 to 30% too narrow, by our tests."], "values": {"trapping_energy_eV": 0.0}, "structure": {"cell": {"a": 9.849, "b": 5.788, "c": 5.05}, "sites": [["Mg", "8b", 0.1648, 0.1661, 0], ["V", "4a", 0, 0.3361, 0.4943], ["N", "4a", 0, 0.3641, 0.1296], ["N", "8b", 0.1484, 0.1839, 0.5824]], "relaxed_in": "r²SCAN", "starting_structure": "a calculated one from the Materials Project"}, "ground_state": {"method": "r²SCAN", "program": "our DFT code", "energy_above_hull_meV_per_atom": 0, "magnetic_order": "none"}, "notes_on_the_results": {"notes": ["The supercell has 72 atoms, and its images lie 9.8 Å apart. In that cell, at one mean-value k-point, away from Γ, VASP relaxed two starting distortions with PBEsol, in which none bound the hole, and then the likeliest of them with r²SCAN. In r²SCAN, at that k-point, the undistorted cell's highest filled orbital is 90% on N and 6% on Mg, counting only what lies within spheres about the atoms.", "No self-trapped hole was found. From the likeliest starting structure it spread too far to count as localised in both functionals, even when the forces that it exerts on the atoms were artificially increased. So the trapping energy is given as 0. A large polaron, wider than the cell, isn't ruled out."]}, "run_times": {"this_property": ["Our DFT code, r²SCAN single point (12 atoms, 72 k-points): 5 s on 4 vCPUs (Intel Xeon 6975P-C).", "Our DFT code, r²SCAN DFPT Γ-point phonons, permittivity and Born charges with their ground state (12 atoms, 96 k-points, further k-points of its own for the field's response): 87 s on 4 vCPUs (Intel Xeon Platinum 8175M).", "pydefect, finite-size charge corrections, 3 runs: 3 to 4 s each on 4 vCPUs (AMD EPYC), summing to 10 s."]}}